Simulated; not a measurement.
{"formula": "Mn2Co3Ga", "space_group": "Cmmm", "property": "plasma frequency and Fermi velocity", "method": {"name": "r²SCAN", "program": "The DFT code and BoltzTraP2 26.3.1", "known_error": "In our tests on 28 metals, its plasma frequencies missed the measured ones by 13% in the median and were mostly too high, most of all in the magnets Fe and FeSn, at 1.7 and 2.6 times the measured."}, "notes": ["BoltzTraP2 interpolated the bands from 891 irreducible k-points. The sums over the Fermi surface are at 300 K, without spin–orbit coupling. The plasma frequency is Drude's, unscreened. All electrons are taken to have one mean free path λ, which isn't calculated. Correlations that make electrons heavier are left out.", "These are the figures of the magnetic order that is given, and can change much with that order.", "The remaining notes are on the crystal's structure and ground state.", "r²SCAN puts the magnetic metals Cr, Fe and Co too low in energy beside many of their compounds, so one that has been made can seem unstable, most of all where that element is among its competing phases.", "r²SCAN can give a metal moments that are too large, or that the real one lacks, and can choose the wrong order.", "r²SCAN's large moments on Mn made several metals' volumes over 5% too large in our tests."], "caution": "The crystal's structure or ground state is in some doubt; see the notes after the results.", "values": {"plasma_frequency_eV": 2.35, "rms_fermi_velocity_1e5_m_per_s": 2.52, "resistivity_times_mean_free_path_1e-16_ohm_m2": 25.0, "lowest_plasma_frequency_eV": 0.5, "highest_plasma_frequency_eV": 2.92, "resistivity_times_mean_free_path_along_best_axis_1e-16_ohm_m2": 17.0, "resistivity_times_mean_free_path_along_worst_axis_1e-16_ohm_m2": 265}, "structure": {"cell": {"a": 4.021, "b": 12.115, "c": 5.814}, "sites": [["Mn", "2a", 0, 0, 0], ["Mn", "2d", 0, 0, 0.5], ["Mn", "4i", 0, 0.3373, 0], ["Co", "4l", 0, 0.5, 0.2441], ["Co", "8n", 0, 0.1696, 0.2482], ["Ga", "4j", 0, 0.3404, 0.5]], "relaxed_in": "r²SCAN", "starting_structure": "a calculated one from the Alexandria database"}, "ground_state": {"method": "r²SCAN", "program": "dft", "energy_above_hull_meV_per_atom": 45, "magnetic_order": "antiferromagnetic"}, "notes_on_the_results": {"notes": ["The plasma frequency is 2.92 eV along a, 2.79 along c and 0.50 along b, with a root mean square of 2.35. On their own k-mesh, these sums have 0.39 states per eV and atom at the Fermi level.", "The resistivity times λ is 17.0 × 10⁻¹⁶ Ω m² along c, 17.4 along a and 265 along b, with a harmonic mean of 25.0.", "The remaining notes are on the crystal's structure and ground state.", "Another structure of this formula, one built by analogy with a form of Fe₂Co₃Ga, in space group P-3m1, lies 20 meV per atom below the crystal."]}, "run_times": {"this_property": ["r²SCAN single point with band energies, 14 runs (24 atoms, 288 k-points, spin-polarised): from 60 s (bands at 60 k-points) to 2.1 min (bands at 222 k-points) on 16 vCPUs, summing to 20 min.", "BoltzTraP2, band interpolation and Boltzmann transport, 4 runs (24 atoms): from 6 s (20 bands, 60 irreducible k-points) to 13 s (22 bands, 891 irreducible k-points) on 4 vCPUs (AMD EPYC), summing to 33 s.", "Together these used 5.4 vCPU-hours."]}}